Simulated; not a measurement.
{"formula": "SrMg2Sb2", "space_group": "P-3m1", "property": "point defect", "of": {"defect": "Sb vacancy"}, "method": {"name": "DD-RSH-CAM supercell at one k-point, with the atoms held where r²SCAN+rVV10 left them after a search in PBEsol, and corrected for its size", "program": "Our DFT code for the hybrid's energies, with VASP 6.6.1 for the search and the defect's orbitals, our DFT code for the band gap and the permittivities, and pydefect 0.10.1 for the correction", "known_error": "Seven anion vacancies' levels were 0.2 eV from measured ones on average. Those checks against measurement, and any on this hybrid's levels in the notes, took its energies from VASP, and weren't repeated with our DFT code's, which are used here."}, "notes": ["Charges from +3 to +1 were calculated, in a supercell of 50 atoms whose images lie 11.3 Å apart. There, at one mean-value k-point, away from Γ, VASP relaxed seven defect structures with PBEsol, and then, with r²SCAN+rVV10, the best at each charge that the defect held. A relaxation stops, often at its first step in the second functional, once it is predicted to gain under 4 meV more in the first or 8 meV in the second, and that gain is counted. One that runs out of steps may have up to 50 meV left. The size correction (after Kumagai and Oba) uses a static permittivity of 13.2 to 14.6 by axis.", "A shallow level's depth isn't the hybrid's own, since the model takes its mass and permittivity from the study in r²SCAN.", "The remaining notes are on the crystal's structure and ground state.", "The gap in r²SCAN+rVV10 is typically 20 to 30% too narrow, by our tests.", "With spin–orbit coupling a gap in r²SCAN+rVV10 is usually too narrow, so it needn't be nearer the real one than the gap without."], "caution": "Some of these results are doubtful; see the notes after them.", "values": {"host_band_gap_eV": 1.61, "stable_charges": [2, 1, 0], "further_charges_may_be_stable": true, "transition_levels": [{"charges": "+2/+1", "above_valence_band_eV": 0.14, "below_conduction_band_eV": 1.47}, {"charges": "+1/0", "above_valence_band_eV": 1.59, "below_conduction_band_eV": 0.02, "kind": "shallow donor"}]}, "structure": {"cell": {"a": 4.708, "c": 7.821}, "sites": [["Sr", "1a", 0, 0, 0], ["Mg", "2d", "1/3", "2/3", 0.3723], ["Sb", "2d", "1/3", "2/3", 0.7429]], "relaxed_in": "r²SCAN+rVV10", "starting_structure": "a measured one from the Crystallography Open Database"}, "ground_state": {"method": "r²SCAN+rVV10", "program": "our DFT code", "energy_above_hull_meV_per_atom": 0, "magnetic_order": "none"}, "notes_on_the_results": {"notes": ["VASP then ran DD-RSH-CAM on three of the defect's structures and on the perfect cell, with the atoms held. Those are the states that were stable in r²SCAN or might become so, and the hybrid hasn't tested any other charge. The valence-band top is the perfect cell's highest level, moved by r²SCAN's step from its k-point to the true top, and the gap of 1.6 eV is DD-RSH-CAM's by our DFT code. These values leave out spin–orbit coupling, which narrows the ground state's gap by 0.21 eV. DD-RSH-CAM's share of exact exchange falls from 100% at short range to 12% at long range, which is the inverse of the crystal's electronic permittivity, and is half way between at 0.4 Å. Our DFT code then ran each of VASP's DD-RSH-CAM supercells again, with its own PAW files, starting from VASP's spins, and sought no other spin. The hybrid's energies and forces, the potentials for its size corrections and the perfect cell's levels are all our DFT code's. VASP's runs give only the shapes and heights of the defect's orbitals, which decide whether a state counts, and the atoms' shares of the spin.", "As the Fermi level rises through the gap, the defect's charge goes from +2 to +1, then 0. (+2/+1) lies 0.14 eV above the valence-band top and 1.47 eV below the conduction-band bottom. (+1/0) is shallow: no supercell had that charge, and a hydrogen-like model with a calculated band mass of 0.32 free-electron masses binds it by roughly 0.023 eV. No negative state was found to be stable in the gap.", "Counting from the valence-band top, the study from r²SCAN+rVV10's energies, in HSE06's gap of 1.5 eV, has (+2/+1) at 0.07 eV; (+1/0) shallow, about 0.023 eV from the conduction-band bottom by a hydrogen-like model. That puts (+2/+1) 1.43 eV below HSE06's conduction-band bottom.", "At a charge of +2, with one unpaired electron, its 4 nearest Mg (at first 2.86 to 2.90 Å away) move about 0.2 Å outwards, and its 3 nearest Sr (at first 3.38 Å away) move about 0.15 Å outwards. At a charge of +1, its 4 nearest Mg (at first 2.86 to 2.90 Å away) move about 0.05 Å inwards, and its 3 nearest Sr (at first 3.38 Å away) move about 0.1 Å outwards.", "No run was made at a charge of 0, so a deeper state there isn't ruled out. No run was made at a negative charge, since the search stops where PBEsol shows no level of the defect's own for more electrons, so such a state isn't ruled out. That near the valence-band top, and at so high a charge, (+2/+1) may not lie in the gap at all, given the error of the correction for the cell's size."]}, "run_times": {"this_property": ["Our DFT code, r²SCAN DFPT permittivity and Born charges with their ground state (5 atoms, 144 k-points, further k-points of its own for the field's response): 35 s on 4 vCPUs (AMD EPYC 9R45).", "Our DFT code, RPA@r²SCAN dielectric matrix at one q-point with its ground state (5 atoms, 4 k-points, 626 empty bands, 150 eV screening cutoff): 13 s on 16 vCPUs (AMD EPYC).", "Our DFT code, DD-RSH-CAM single point (5 atoms, 144 k-points): 15 s on 16 vCPUs (AMD EPYC).", "Our DFT code, DD-RSH-CAM's screened stand-in single point with band energies (5 atoms, 144 k-points, bands at 1 k-point): 23 s on 16 vCPUs (AMD EPYC).", "Our DFT code, r²SCAN single point, 2 runs (5 atoms): 5 s (75 k-points) and 7 s (288 k-points) on 4 vCPUs (AMD EPYC).", "Our DFT code, r²SCAN single point with band energies, 2 runs (5 atoms, 75 k-points): 6 s (bands at 22 k-points) and 9 s (bands at 68 k-points) on 4 vCPUs (AMD EPYC).", "Our DFT code, HSE06 single point with band energies (5 atoms, 144 k-points, bands at 1 k-point): 16 s on 16 vCPUs (AMD EPYC).", "Our DFT code, r²SCAN single point with band energies (5 atoms, 144 k-points, bands at 4 k-points): 3 s on 4 vCPUs (AMD EPYC).", "Our DFT code, r²SCAN DFPT Γ-point phonons, permittivity and Born charges with their ground state (5 atoms, 144 k-points, 405-point k-mesh for the density and further k-points of its own for the field's response): 48 s on 16 vCPUs (Intel Xeon).", "pydefect, finite-size charge corrections, 16 runs: 2 to 4 s each on 4 vCPUs, summing to 36 s.", "Our DFT code, DD-RSH-CAM single point of a supercell, 4 runs (1 k-point): from 72 s (49 atoms) to 2.4 min (49 atoms, spin-polarised) on 4 vCPUs (Intel Xeon), summing to 7.5 min.", "Its runs, timed or not, include those on the perfect crystal, and the semilocal search for the defect's structures."]}}